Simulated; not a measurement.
{"formula": "C4H6O3", "space_group": "P2_1/c", "property": "effective masses", "method": {"name": "r²SCAN+rVV10 without spin–orbit coupling or phonons, as the bare bands' conductivity masses, averaged over each edge's carriers at 300 K", "program": "The DFT code and BoltzTraP2 26.3.1"}, "notes": ["A carrier's mass is the harmonic mean over directions.", "The distance to the next band is the least at one k-point, among the states within 0.1 eV of the edge.", "Coordinates of k are in the reciprocal axes of the conventional cell.", "The remaining notes are on the crystal's structure and ground state.", "In a crystal of molecules, the gap in r²SCAN+rVV10 was typically 35 to 45% narrower than by G₀W₀ in our tests."], "caution": "Some of these results are doubtful; see the notes after them.", "values": {"electron_mass_mₑ": 2.8, "electron_masses_by_direction_mₑ": {"at 5° from c": 1.4, "along b": 5.0, "at 5° from the normal to the bc plane": 6.1}, "electron_density_of_states_mass_mₑ": 3.0, "effective_density_of_conduction_states_at_300_K_per_cm3": 1.3e+20, "conduction_bottom_at": "Γ", "distance_to_the_next_conduction_band_eV": 0.19, "hole_mass_mₑ": 9.1, "hole_masses_by_direction_mₑ": {"along [101]": 5.0, "along b": 12, "at 15° from [10−1]": 23}, "hole_density_of_states_mass_mₑ": 11, "effective_density_of_valence_states_at_300_K_per_cm3": 9.2e+20, "valence_top_at": "near k = (0, 0.45, 0)", "distance_to_the_next_valence_band_eV": 0.0}, "structure": {"cell": {"a": 8.916, "b": 4.585, "c": 11.504, "beta": 113.88}, "sites": [["C", "4e", 0.1727, 0.0906, 0.1573], ["C", "4e", 0.2615, 0.1599, 0.3951], ["C", "4e", 0.2947, 0.0591, 0.8454], ["C", "4e", 0.3069, 0.1601, 0.2814], ["H", "4e", 0.1143, 0.6326, 0.5053], ["H", "4e", 0.1355, 0.1064, 0.3764], ["H", "4e", 0.191, 0.5798, 0.294], ["H", "4e", 0.3545, 0.0714, 0.4815], ["H", "4e", 0.4107, 0.5487, 0.3976], ["H", "4e", 0.5172, 0.2121, 0.2753], ["O", "4e", 0.0347, 0.1981, 0.1247], ["O", "4e", 0.2124, 0.5969, 0.5884], ["O", "4e", 0.4623, 0.0555, 0.3012]], "relaxed_in": "r²SCAN+rVV10", "starting_structure": "a measured one from the Crystallography Open Database"}, "ground_state": {"method": "r²SCAN+rVV10", "program": "dft", "energy_above_hull_meV_per_atom": 227, "magnetic_order": "none"}, "notes_on_the_results": {"notes": ["The remaining notes are on the crystal's structure and ground state.", "Its volume ends 7% smaller than in the measured structure from which it began. The calculation leaves out thermal and zero-point expansion.", "Another structure of this formula, a measured one (COD 1513282) in space group P2_1/c too, made of separate C₄H₆O₃ molecules whose atoms are bonded differently, lies 18 meV per atom below the crystal."], "on_the_method": {"known_error": "We have no test on crystals of molecules or on bands as narrow as its holes', whose masses depend strongly on the functional, and whose real carriers often hop as small polarons."}}, "run_times": {"this_property": ["r²SCAN+rVV10 single point with band energies, 7 runs (52 atoms, 30 k-points): from 7 s (bands at 5 k-points) to 36 s (bands at 271 k-points) on 16 vCPUs, summing to 2.5 min.", "BoltzTraP2, band interpolation and Boltzmann transport (52 atoms, 10 bands, 540 irreducible k-points): 23 s on 4 vCPUs (AMD EPYC).", "Together these used 42 vCPU-minutes."]}}